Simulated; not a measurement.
{"formula": "CsBeAuS2", "space_group": "Cmme", "property": "refractive index and optical absorption", "method": {"name": "r²SCAN+rVV10 by independent particles, moved to HSE06's gap, without excitons, local fields, phonons or spin–orbit coupling", "program": "dft", "known_error": "In our tests on 54 crystals with direct gaps over 1.2 eV, it missed the refractive index measured below the gap by 3% on average, while Abbe numbers were about a quarter too high, and absorption near the edge was often only half the measured."}, "notes": ["If p, d or f levels of Au form a band edge, spin–orbit coupling mixes them, which can shrink the spread between polarisations.", "The onsets share the error of HSE06's gap. In our tests on 150 semiconductors to which it gave 1 to 4 eV, HSE06 missed the measured gap by 0.3 eV on average, and was up to about 1 eV too narrow in ionic ones.", "Coordinates of k are in the reciprocal axes of the conventional cell.", "The remaining notes are on the crystal's structure and ground state.", "The gap in r²SCAN+rVV10 is typically 20 to 30% too narrow, by our tests.", "With spin–orbit coupling a gap in r²SCAN+rVV10 is usually too narrow, so it needn't be nearer the real one than the gap without."], "caution": "Some of these results are doubtful; see the notes after them.", "values": {"refractive_index_at_long_wavelengths": 2.38, "electronic_permittivity": 5.68, "refractive_index_at_589_nm": 2.78, "refractive_index_at_589_nm_by_polarisation": {"along a": 3.54, "along b": 2.21, "along c": 2.59}, "birefringence_at_long_wavelengths": 0.46, "birefringence_at_589_nm": 1.327, "abbe_number": null, "onset_of_direct_absorption_at_1_per_μm_eV": 2.03, "onset_above_band_gap_eV": 0.03, "onset_of_direct_absorption_at_10_per_μm_eV": 2.45, "direct_absorption_at_589_nm_per_μm": 3.1, "efficiency_of_an_ideal_solar_cell_0.5_μm_thick_by_direct_absorption_percent": 21.5}, "structure": {"cell": {"a": 5.69, "b": 12.946, "c": 6.42}, "sites": [["Cs", "4g", 0, 0.25, 0.2621], ["Be", "4a", 0.25, 0, 0], ["Au", "4d", 0, 0, 0.5], ["S", "8m", 0, 0.0868, 0.8207]], "relaxed_in": "r²SCAN+rVV10", "starting_structure": "a calculated one, made by putting other elements into a structure from the Materials Project or the Crystallography Open Database and relaxing it with the learned potential PET-OMat"}, "ground_state": {"method": "r²SCAN+rVV10", "program": "dft", "energy_above_hull_meV_per_atom": 10, "magnetic_order": "none"}, "notes_on_the_results": {"notes": ["Every transition is moved up by 0.44 eV, which makes the least direct gap 2.02 eV, as in HSE06. That is also its band gap, to within 0.02 eV.", "The transition across r²SCAN+rVV10's least direct gap, at the zone-boundary point k = (0, 1, 0), is allowed: its Kane energy 2|p|²/m is 5.15 eV, as a mean over polarisations (15 along a, 0.00 along b and 0.00 along c).", "Some polarisation reaches 1 per μm at 2.02 eV, and at 3.04 eV all of them do, a spread of 1.02 eV. By axis, it is first reached at 2.02 eV along a, 3.04 eV along b and 2.17 eV along c.", "Up to 9 eV, the mean ε₂, smoothed by 0.1 eV, has peaks of 3.2 at 3.4 eV, 5.4 at 5.2 eV and 6.8 at 7.1 eV.", "Light of 589 nm lies above the direct gap, so the index there is the real part of a complex one, which we haven't tested and which can change fast with the wavelength. The mean index doesn't rise from 656 nm to 486, where it is 2.61 and 2.59, so it has no Abbe number.", "The mean indices, the absorption, its onsets and the efficiency are from n and k averaged over the three principal polarisations, whose permittivities are the eigenvalues of the complex tensor. The electronic permittivity is the mean of those eigenvalues in the static limit, and so needn't be the mean index squared. At 589 nm the three polarisations have indices of 2.21, 2.59 and 3.54, and coefficients 4πk/λ of under 0.01, 0.38 and 9.1 per μm. Where the polarisations differ much, a real film or powder can be far from their mean, depending on its grains' size and orientation.", "Sunlight (AM1.5G) offers 14.4 mA/cm² above the band gap of 2.01 eV, of which a film 500 nm thick on a mirror, with no reflection at its front, absorbs 13.7. With only the radiative loss of a perfect absorber with that gap, a film's efficiency would be 21.5%.", "Spin–orbit coupling, which is left out, narrows the least direct gap by 0.19 eV, and may move the onsets by as much. The absorption at 589 nm could then be much stronger."]}, "run_times": {"this_property": ["HSE06 single point with band energies (10 atoms, 48 k-points, bands at 3 k-points): 24 s on 16 vCPUs (Intel Xeon).", "r²SCAN+rVV10 single point with independent-particle optics (10 atoms, 96 k-points, 48-point k-mesh for the optics, 87 bands, k·p interpolation between the k-points): 69 s on 4 vCPUs (Intel Xeon).", "r²SCAN+rVV10 single point with independent-particle optics (10 atoms, 96 k-points, 1 k-point for the optics, 18 empty bands): 27 s on 4 vCPUs (Intel Xeon).", "Together these used 13 vCPU-minutes."]}}